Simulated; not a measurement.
{"formula": "K2NaVS4", "space_group": "Pmn2_1", "property": "relaxed structure and formation energy", "method": {"name": "r²SCAN+rVV10", "program": "dft"}, "notes": ["A learned potential took the relaxation's first steps, and DFT finished it. No distortion of lower symmetry was looked for, except any that an order of spins or orbitals brings, so the crystal may be unstable against one.", "The hull is built from a list of measured and predicted phases of these elements, in the same method. Most of those were relaxed by a learned potential and then loosely by DFT, which in a few left the potential's cell as it was.", "In our tests the cohesive energies of 22 transition metals missed by 0.4 eV per atom on average, and a compound carries its elements' errors in proportion.", "A label such as S1 counts that element's sites, in the structure's order.", "The formation energy is relative to bcc K, bcc Na, bcc V and orthorhombic S₈.", "Our list of phases has no other structure of this formula, so none was compared.", "The gap in r²SCAN+rVV10 is typically 20 to 30% too narrow, by our tests."], "values": {"formation_energy_eV_per_atom": -1.28, "energy_above_hull_meV_per_atom": 62, "cohesive_energy_eV_per_atom": 3.81, "band_gap_eV": 1.67, "gap_is_direct": true, "least_direct_gap_eV": 1.67, "density_g_per_cm3": 2.06, "volume_Å3_per_atom": 28.27, "magnetic_order": "none", "dimensions_of_bonding": 3, "is_polar": true, "nearest_neighbours_Å": {"V–S": 2.14, "Na–S": 2.7, "K–S": 3.14}, "neighbours": {"K": "6 S at 3.14 to 3.38 Å", "Na": "4 S (1 at 2.70, 2 at 2.76 and 1 at 2.80 Å) [NaS₄, with angles of 83, 100, 103 and 148°]", "V": "4 S (3 at 2.14 and 1 at 2.15 Å) [VS₄ tetrahedron]", "S1": "1 V at 2.15 Å, 1 Na at 2.80 Å and 4 K (2 at 3.17 and 2 at 3.29 Å)", "S2": "1 V at 2.14 Å, 1 Na at 2.70 Å and 4 K (2 at 3.19 and 2 at 3.23 Å)", "S3": "1 V at 2.14 Å, 1 Na at 2.76 Å and 2 K at 3.14 and 3.38 Å"}, "shortest_distances_of_other_pairs_Å": {"K–V": 3.71}, "lowest_mixture_of_other_formulas": [{"formula": "K3VS4", "space_group": "Pnma", "share_of_atoms": 0.667, "formation_energy_eV_per_atom": -1.392, "structure_is_from": "the Materials Project"}, {"formula": "Na3VS4", "space_group": "P-42_1c", "share_of_atoms": 0.333, "formation_energy_eV_per_atom": -1.242, "structure_is_from": "the Materials Project"}], "energy_above_that_mixture_meV_per_atom": 62}, "structure": {"cell": {"a": 8.849, "b": 7.248, "c": 7.052}, "sites": [["K", "4b", 0.2491, 0.2103, 0], ["Na", "2a", 0, 0.7369, 0.0269], ["V", "2a", 0, 0.1985, 0.5305], ["S", "2a", 0, 0.041, 0.2715], ["S", "2a", 0, 0.999, 0.7548], ["S", "4b", 0.1999, 0.3639, 0.5522]], "relaxed_in": "r²SCAN+rVV10", "before_relaxation": {"source": "a calculated one from the Alexandria database", "space_group": "Pmn2_1", "cell": {"a": 8.83, "b": 7.41, "c": 7.305}, "sites": [["K", "4b", 0.2493, 0.2129, 0], ["Na", "2a", 0, 0.7575, 0.0346], ["V", "2a", 0, 0.2016, 0.5397], ["S", "2a", 0, 0.0549, 0.2818], ["S", "2a", 0, 0.9993, 0.7532], ["S", "4b", 0.2011, 0.3648, 0.567]]}}, "notes_on_the_results": {"notes": ["Through its 4 S, Na shares corners with 4 V. Through its 4 S, V shares corners with 4 Na. That count leaves out K.", "No moments survive from a start with parallel spins.", "The band gap is direct, at Γ."], "on_the_method": {"known_error": "On compounds with a large volume per atom in our tests, it missed measured formation enthalpies by 0.06 eV per atom and volumes by 1.7% on average. Its competing phases and elements may have used any of our builds. Put on one zero, their energies agreed within 0.13 meV per atom in nine of ten, but about one magnetic run in fifty ended in another state."}}, "run_times": {"relaxation_and_ground_state": ["The learned potential PET-OMat, first guess at the structure, which DFT may not use (16 atoms): 11 s on 4 vCPUs (AMD EPYC).", "r²SCAN+rVV10 single point (16 atoms, 24 k-points, spin-polarised): 30 s on 4 vCPUs (Intel Xeon).", "r²SCAN+rVV10 single point (16 atoms, 96 k-points): 12 s on 16 vCPUs (Intel Xeon).", "r²SCAN+rVV10 relaxation (16 atoms, 24 k-points, 7 steps): 20 s on 16 vCPUs (Intel Xeon).", "r²SCAN+rVV10 single point with band energies (16 atoms, 24 k-points, bands at 54 k-points): 23 s on 16 vCPUs (Intel Xeon).", "r²SCAN+rVV10 single point with band energies (16 atoms, 24 k-points, bands at 14 k-points): 19 s on 4 vCPUs (Intel Xeon).", "Together these used 19 vCPU-minutes."]}}